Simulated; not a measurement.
{"formula": "NaInO2", "space_group": "R-3m", "property": "relaxed structure and ground state", "method": {"name": "RPBE", "program": "dft", "in_general": "The crystal is relaxed with density functional theory in a plane-wave PAW code, using RPBE, a GGA functional, with spin. DFT starts from a learned potential's guess (PET-MAD or PET-OMat) where that lies near the starting structure, and from the starting structure too where the guess goes far. A few collinear magnetic orders are tried wherever a moment survives, and the relaxation keeps the starting symmetry unless such an order lowers it. All this is at 0 K, for perfectly ordered crystals, without zero-point energy, spin–orbit coupling, a Hubbard U or long-range dispersion forces."}, "structure": {"cell": {"a": 3.315, "c": 16.901}, "sites": [["Na", "3a", 0, 0, 0], ["In", "3b", 0, 0, 0.5], ["O", "6c", 0, 0, 0.2372]], "relaxed_in": "RPBE", "starting_structure": "a calculated one from the Materials Project", "before_relaxation": {"space_group": "R-3m", "cell": {"a": 3.246, "c": 16.278}, "sites": [["Na", "3a", 0, 0, 0], ["In", "3b", 0, 0, 0.5], ["O", "6c", 0, 0, 0.2384]]}}, "values": {"volume_Å3_per_atom": 13.41, "density_g_per_cm3": 5.26, "formation_energy_eV_per_atom": -1.482, "band_gap_eV": 1.89, "least_direct_gap_eV": 1.95, "magnetic_order": "none"}, "notes_on_the_results": {"notes": ["Relaxed NaInO₂: space group R-3m, 4 atoms in the primitive cell, 13.41 Å³ per atom, 5.26 g/cm³", "Neighbours: Na has 6 O at 2.51 Å [NaO₆ octahedron, angles 83 to 97°]. In has 6 O at 2.25 Å [InO₆ octahedron, angles 85 to 95°]. O has 3 In at 2.25 Å and 3 Na at 2.51 Å. The shortest Na–Na distance is 3.32 Å, In–In 3.32 Å and Na–In 3.41 Å.", "Formation energy: −1.482 eV per atom, from bcc Na (space group Im-3m), tetragonal In (space group I4/mmm) and O₂ molecules.", "Magnetism: no moments survive from a start with parallel spins.", "Band gap (RPBE): 1.89 eV, indirect, from the zone-boundary point k = (0, 0, 1.5) to Γ. The least direct gap is 1.95 eV, at Γ. Here k is in the reciprocal axes of the conventional cell."]}, "run_times": {"this_calculation": ["RPBE single point, 2 runs (4 atoms): 4 s (864 k-points) and 6 s (196 k-points, spin-polarised) on 4 vCPUs (AMD EPYC).", "RPBE relaxation (4 atoms, 196 k-points, 7 steps): 5 s on 4 vCPUs (AMD EPYC).", "RPBE single point with band energies, 2 runs (4 atoms, 196 k-points): 3 s (bands at 150 k-points) and 3 s (bands at 19 k-points) on 4 vCPUs (AMD EPYC).", "Together these used 84 vCPU-seconds."]}}